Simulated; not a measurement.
{"formula": "BaZrF6", "space_group": "Cmme", "property": "point defect", "of": {"defect": "O on F's site", "site": ["F", "8m", 0, 0.0658, 0.1586]}, "method": {"name": "HSE06 supercell at one k-point, with the atoms held where r²SCAN left them after a search in PBEsol, and corrected for its size", "program": "VASP 6.6.1, with our DFT code for the band gap and the permittivities, and pydefect 0.10.1 for the correction"}, "notes": ["The remaining notes are on the crystal's structure and ground state.", "A real form can lie above another if it is made at high pressure or temperature. DFT can also misrank two forms, as r²SCAN puts rutile above anatase, and hcp Co above bcc.", "The gap of a halide in r²SCAN is typically 25 to 35% too narrow, by our tests."], "caution": "Some of these results are doubtful; see the notes after them.", "values": {"host_band_gap_eV": 8.72, "stable_charges": [3, 1, 0, -1], "further_charges_may_be_stable": true, "transition_levels": [{"charges": "+3/+1", "above_valence_band_eV": 1.25, "below_conduction_band_eV": 7.47}, {"charges": "+1/0", "above_valence_band_eV": 2.53, "below_conduction_band_eV": 6.19}, {"charges": "0/-1", "above_valence_band_eV": 3.56, "below_conduction_band_eV": 5.15}]}, "structure": {"cell": {"a": 7.626, "b": 11.514, "c": 5.464}, "sites": [["Ba", "4g", 0, 0.25, 0.4377], ["Zr", "4a", 0.25, 0, 0], ["F", "8m", 0, 0.0658, 0.1586], ["F", "16o", 0.1924, 0.1265, 0.7518]], "relaxed_in": "r²SCAN", "starting_structure": "a measured one from the Crystallography Open Database"}, "ground_state": {"method": "r²SCAN", "program": "our DFT code", "energy_above_hull_meV_per_atom": 9, "magnetic_order": "none"}, "notes_on_the_results": {"notes": ["Charges from +3 to −1 were calculated, in a supercell of 96 atoms whose images lie 10.9 Å apart. There, at one mean-value k-point, away from Γ, VASP relaxed 18 defect structures with PBEsol, and then, with r²SCAN, the best at each charge that the defect held. A relaxation stops, often at its first step in the second functional, once it is predicted to gain under 4 meV more in the first or 8 meV in the second, and that gain is counted. One that runs out of steps may have up to 50 meV left. The size correction (after Kumagai and Oba) uses a static permittivity of 8.8 to 13.8 by axis. Of two sites it is on the one that is lowest at a charge of −1, by 0.40 eV in PBEsol. Its other charges were started only there, and on another site its levels may differ.", "VASP then ran HSE06 on five of the defect's structures and on the perfect cell, with the atoms held. Those are the states that were stable in r²SCAN or might become so, and the hybrid hasn't tested any other charge. The valence-band top is the perfect cell's highest level, moved by r²SCAN's step from its k-point to the true top, and the gap of 8.7 eV is HSE06's by our DFT code.", "As the Fermi level rises through the gap, the defect's charge goes from +3 to +1, then 0, then −1. (+3/+1) lies 1.25 eV above the valence-band top and 7.47 eV below the conduction-band bottom. It takes more than one electron at once (negative U), and there the charge +2 lies 0.21 eV higher. (+1/0) lies 2.53 eV above the valence-band top and 6.19 eV below the conduction-band bottom. (0/−1) lies 3.56 eV above the valence-band top and 5.15 eV below the conduction-band bottom.", "Counting from the valence-band top, the study from r²SCAN's energies, in the same gap, has (+3/+1) at 1.33 eV; (+1/0) at 2.36 eV; (0/−1) at 3.56 eV.", "At a charge of −1, it has 2 Zr at 2.03 Å, 5 F at 2.35 to 2.74 Å and 1 Ba at 2.58 Å, where F had 2 Zr at 2.23 Å, 5 F at 2.30 to 2.70 Å and 1 Ba at 2.61 Å. At a charge of 0, with one unpaired electron and 80% of the atoms' spin on one O, it has 5 F at 2.06 to 2.72 Å, 2 Zr at 2.19 Å and 1 Ba at 2.77 Å, where F had 2 Zr at 2.23 Å, 5 F at 2.30 to 2.70 Å and 1 Ba at 2.61 Å. At a charge of +1, it has 2 F at 1.49 to 2.67 Å, 1 Zr at 2.13 Å and 1 Ba at 2.74 Å, where F had 2 Zr at 2.23 Å, 5 F at 2.30 to 2.70 Å and 1 Ba at 2.61 Å (of which 1 Zr is now 3.56 Å away and 3 F are now 2.67 to 3.19 Å away), and lies 1.2 Å off the site. At a charge of +3, it has 2 F at 1.49 Å, where F had 2 Zr at 2.23 Å, 5 F at 2.30 to 2.70 Å and 1 Ba at 2.61 Å (of which 1 Ba is now 3.23 Å away, 2 Zr are now 3.43 Å away and 3 F are now 2.62 to 3.04 Å away), and lies 1.9 Å off the site, and one F atom has moved 1.3 Å towards the defect's site.", "At a charge of +3, HSE06 leaves a force of 1.6 eV/Å, net of any in the perfect cell, on an atom, so that state might gain up to some tenths of an eV by relaxing.", "No charge more positive than +3 was calculated, though it may reach one, so a level may be missing. Only the nearest neighbours are listed, so longer bonds may be left out.", "In the study in r²SCAN, the last hole at a charge of +3 is bound hardly more deeply, if at all, than one that traps itself in the perfect crystal, which gains 2.06 eV with its self-interaction avoided. So it may belong or pass to the host, and that charge may not be stable. HSE06 often makes so wide a gap too narrow, by a few tenths of an eV or, in the widest, by over 2 eV, so levels may lie further from one edge or both than is given, and one just inside the true gap may be missed.", "The remaining notes are on the crystal's structure and ground state.", "The crystal lies 9 meV per atom above another structure of this formula, a measured one (COD 2106543) in space group P2_1/c."], "on_the_method": {"known_error": "Only two deep acceptors' levels were checked, which were 0.06 and 0.13 eV deeper than measured."}}, "run_times": {"this_property": ["Our DFT code, r²SCAN single point (16 atoms, 48 k-points): 11 s on 4 vCPUs (AMD EPYC).", "Our DFT code, HSE06 single point with band energies (16 atoms, 36 k-points, bands at 3 k-points): 67 s on 16 vCPUs (AMD EPYC).", "Our DFT code, r²SCAN single point with band energies (16 atoms, 90 k-points, bands at 4 k-points): 16 s on 4 vCPUs (AMD EPYC).", "Our DFT code, r²SCAN DFPT Γ-point phonons, permittivity and Born charges with their ground state (16 atoms, 48 k-points, further k-points of its own for the field's response): 29 s on 16 vCPUs (AMD EPYC).", "pydefect, finite-size charge corrections, 24 runs: 2 to 3 s each on 4 vCPUs, summing to 63 s.", "Its runs, timed or not, include those on the perfect crystal, and the semilocal search for the defect's structures."]}}